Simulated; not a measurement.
{"formula": "(NH4)2Be2NiF8·6H2O", "space_group": "P2_1/c", "property": "refractive index and optical absorption", "method": {"name": "r²SCAN+U+rVV10 by independent particles, moved to HSE06's gap, without excitons, local fields, phonons or spin–orbit coupling", "program": "dft", "known_error": "We have no test on magnets, and in our tests on 54 other crystals with direct gaps over 1.2 eV, it missed the refractive index measured below the gap by 3% on average."}, "notes": ["In a magnet one shift for all transitions is crude, and those within an ion's own shell, which colour many such crystals, are missing.", "The onsets share the error of HSE06's gap. In our tests on 44 magnetic insulators of 3d metals, HSE06 missed the measured gap, mostly an edge of absorption, by 0.7 eV on average, and was usually too wide.", "The remaining notes are on the crystal's structure and ground state.", "In our tests on five chlorides and bromides, the gap in r²SCAN with a U was up to 1.5 eV too narrow. We have tested no fluoride, whose gap may be several eV too narrow.", "r²SCAN+U+rVV10 can choose the wrong magnetic order, or give one to a crystal that really has none."], "caution": "The crystal's structure or ground state is in some doubt; see the notes after the results.", "values": {"refractive_index_at_long_wavelengths": 1.41, "electronic_permittivity": 1.99, "refractive_index_at_589_nm": 1.42, "refractive_index_at_589_nm_by_polarisation": {"along a": 1.41, "along b": 1.42, "perpendicular to the ab plane": 1.42}, "birefringence_at_long_wavelengths": 0.011, "birefringence_at_589_nm": 0.011, "abbe_number": 95, "onset_of_direct_absorption_at_1_per_μm_eV": 7.47, "onset_above_band_gap_eV": 0.94, "onset_of_direct_absorption_at_10_per_μm_eV": 8.14, "direct_absorption_at_589_nm_per_μm": 0, "efficiency_of_an_ideal_solar_cell_0.5_μm_thick_by_direct_absorption_percent": 0.0}, "structure": {"cell": {"a": 5.924, "b": 12.428, "c": 9.154, "beta": 107.33}, "sites": [["N", "4e", 0.3898, 0.1399, 0.6369], ["H", "4e", 0.0362, 0.1795, 0.8606], ["H", "4e", 0.0442, 0.5925, 0.769], ["H", "4e", 0.1082, 0.1319, 0.2441], ["H", "4e", 0.2444, 0.1621, 0.5483], ["H", "4e", 0.3395, 0.0944, 0.2075], ["H", "4e", 0.3379, 0.6458, 0.539], ["H", "4e", 0.3522, 0.5586, 0.4184], ["H", "4e", 0.356, 0.0685, 0.6838], ["H", "4e", 0.4323, 0.1979, 0.7207], ["H", "4e", 0.5311, 0.1272, 0.5954], ["Be", "4e", 0.2415, 0.6407, 0.0977], ["Ni", "2a", 0, 0, 0], ["O", "4e", 0.0544, 0.1039, 0.8371], ["O", "4e", 0.173, 0.1129, 0.1611], ["O", "4e", 0.3157, 0.5688, 0.5148], ["F", "4e", 0.0035, 0.6841, 0.1141], ["F", "4e", 0.2065, 0.5782, 0.9471], ["F", "4e", 0.3625, 0.5662, 0.2349], ["F", "4e", 0.4155, 0.7346, 0.1029]], "relaxed_in": "r²SCAN+U+rVV10 (U = 2.4 eV on Ni)", "starting_structure": "a calculated one from the Materials Project"}, "ground_state": {"method": "r²SCAN+U+rVV10", "program": "dft", "energy_above_hull_meV_per_atom": 0, "magnetic_order": "ferromagnetic", "kind_of_order_is_decided_in_this_method": false}, "notes_on_the_results": {"notes": ["Every transition is moved up by 1.20 eV, which makes the least direct gap 6.65 eV, as in HSE06. The band gap in HSE06 is 6.53 eV, and without a phonon or the flip of a spin nothing is absorbed between the two.", "The transition across r²SCAN+U+rVV10's least direct gap, at Γ, is forbidden or nearly so: its Kane energy 2|p|²/m is under 0.01 eV. The first transition at that point whose mean Kane energy is 1 eV or more lies 1.12 eV higher.", "Direct absorption that is under 1 per μm, but can still matter in a thick piece, begins at the least direct gap of 6.65 eV.", "Some polarisation reaches 1 per μm at 7.45 eV, and at 7.60 eV all of them do, a spread of 0.15 eV. The first polarisation lies perpendicular to the ab plane and the last along a, 90° apart.", "Up to 14 eV, the mean ε₂, smoothed by 0.1 eV, has a peak of 0.32 at 8.2 eV.", "The remaining notes are on the crystal's structure and ground state.", "The magnetic order is undecided, since the lowest states are too close to rank with confidence."]}, "run_times": {"this_property": ["HSE06 single point with band energies (78 atoms, 12 k-points, bands at 6 k-points, spin-polarised): 50 s on 32 vCPUs (AMD EPYC).", "r²SCAN+U+rVV10 single point with independent-particle optics (78 atoms, 60 k-points, 30-point k-mesh for the optics, 325 bands, k·p interpolation between the k-points, spin-polarised): 4.5 min on 16 vCPUs (Intel Xeon).", "r²SCAN+U+rVV10 single point with independent-particle optics (78 atoms, 60 k-points, 1 k-point for the optics, 128 empty bands, spin-polarised): 4.7 min on 16 vCPUs (Intel Xeon).", "Together these used 2.9 vCPU-hours."]}}